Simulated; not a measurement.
{"material": "amorphous SiO₂/largely crystalline HfO₂ with an oxide layer of 75% Be and 25% Ce", "family": "dipole layers between amorphous silica and largely crystalline hafnia", "design": {"dopant": "Be", "codopant": "Ce", "share": 25}, "added_cations_1e14_per_cm2": {"Be": 5.44, "Ce": 1.81}, "method": "Learned potentials made this structure. NEP89 quenched the two films, and PET-MAD relaxed them, and then, with every mass set to 25 u, melted the middle of the stack at 5000 K, held it at 3200 K for 4.5 ps, cooled it to 1400 K in 9 ps and then to 100 K, and relaxed it. r²SCAN at 500 eV (PAW, Γ point, dipole correction) then relaxed it for up to 12 steps, towards 0.12 eV/Å. Atoms tagged 0 stayed where the potentials put them, and those tagged 2 moved as one body. The undoped stacks' and crystalline oxides' values were calculated beforehand in the DFT code, with the same PAW files. A threshold shift is the vacuum step of a blank, which is the same stack with a layer of HfO₂, less this stack's.", "check_against_measurements": "This method missed its check: for six elements, differences between mean shifts were 0.32 V off, where 0.25 was allowed and predicting no change gives 0.44. That supports a large change's direction, and not its size. The other quantities are unchecked. No measured shift was compared for Be. No measured shift was compared for Ce.", "limits": "There is no silicon channel, gate metal or fixed charge, and the layer was put at the interface by hand. The potentials have no explicit long-range electrostatics. PET-MAD's energies favour large dipoles more than r²SCAN's do, so it probably exaggerates differences between layers. The slab's free faces can set its gap. The melt's height is fixed by an assumed volume for each oxide, which the added thickness mostly repeats.", "note": "This is one small glass. Its step scatters from glass to glass by 0.6 to 1.2 V, depending on the layer, so only the mean of many is a prediction. A state's shares are as the DFT code divides it among the atoms, and another division would give other shares.", "zero_of_the_shifts": "The blank only adds HfO₂ to HfO₂, which should shift nothing, yet its vacuum step lies 0.26 ± 0.05 V from that of the stack with no layer, for an unknown cause. So the zero of these shifts is unsure by about that much, and those from the blank were mostly more negative than the measured ones. This layer's mean shift is negative from the blank and positive from the stack with no layer, so the calculation doesn't show which way it moves a threshold.", "threshold_shift_of_all_cells_V": {"mean": -0.1, "standard_error": 0.067, "cells": 124, "mean_from_the_stack_with_no_layer": 0.153}, "r2SCAN": {"vacuum_step_hafnia_less_silica_eV": -0.718, "slab_gap_eV": 0.875, "highest_filled_state_shares": {"Si": 0.0, "O": 0.96, "Hf": 0.04, "Be": 0.0, "Ce": 0.0}, "lowest_empty_state_shares": {"Si": 0.0, "O": 0.04, "Hf": 0.0, "Be": 0.0, "Ce": 0.96}, "threshold_shift_V": -1.134, "largest_force_left_eV_per_angstrom": 0.322, "dopants": {"Be": {"effective_coordination_number": 3.43, "oxygen_bond_angstrom": 1.599, "share_of_its_oxygens_on_Si": 0.45, "share_of_its_oxygens_on_Hf": 0.7}, "Ce": {"effective_coordination_number": 4.97, "oxygen_bond_angstrom": 2.236, "share_of_its_oxygens_on_Si": 0.55, "share_of_its_oxygens_on_Hf": 0.36}}, "Si_O_Si_bridges": 41, "oxygens_on_one_Si": 14, "O_O_bonds": 0}, "structure_from_the_learned_potentials": {"cell_angstrom": [10.5, 10.5, 28.0], "elements": "Si Si Si O O O O O Si O O O O O O O O O Si O Si O O O Si O O O O O Si O Si O O Si Si O Si Si Si O O O Si O O O Si O O Si O Si Si O O O O O O O O Si O O O Si Si O Si Si Hf O O Hf Hf O Hf O O O O O O Hf O Hf O Hf Hf O O Hf Hf O O O O Hf O O Hf O O O O Hf Hf Hf O Hf O O O O O Hf O O O O O Hf O Hf Hf O Hf O O O Hf O Hf O O O O O Hf O O O Be Be Be Be O O Be O Ce O O Be O O O Ce O O", "tags": "101000110010010110110100101010110101100011110110011011010001100101011000122122212221121222221212122211121121112211112121112121221111222221211121111111111111111111", "positions_angstrom": [[4.38, 5.638, 13.014], [5.356, 6.507, 5.866], [5.54, 1.593, 9.198], [4.18, 5.397, 5.705], [1.628, 4.806, 5.633], [1.114, 8.47, 7.8], [4.826, 2.553, 10.293], [5.855, 0.549, 13.056], [8.049, 5.33, 6.077], [6.78, 2.412, 8.53], [6.918, 8.663, 11.853], [6.089, 2.103, 6.014], [2.906, 4.525, 7.929], [3.244, 1.146, 12.46], [0.042, 10.028, 6.001], [9.003, 3.872, 12.156], [4.755, 4.189, 12.39], [6.75, 5.894, 5.272], [3.05, 5.568, 9.171], [5.28, 6.767, 12.299], [1.043, 8.726, 6.207], [5.329, 7.992, 9.881], [2.514, 9.02, 5.648], [9.442, 9.755, 8.334], [0.354, 0.932, 9.585], [4.476, 9.098, 7.552], [2.85, 5.987, 12.7], [7.927, 3.803, 6.586], [0.855, 0.066, 12.553], [8.487, 1.21, 6.783], [8.225, 4.831, 11.029], [1.532, 1.679, 10.437], [0.017, 8.71, 8.957], [8.196, 6.227, 11.852], [3.513, 2.834, 5.992], [1.706, 1.364, 12.038], [5.406, 8.186, 11.508], [0.571, 7.324, 5.547], [4.574, 1.642, 6.365], [4.758, 7.742, 8.386], [4.305, 0.047, 13.096], [9.415, 1.211, 10.301], [6.194, 0.351, 9.984], [4.296, 9.214, 12.106], [0.358, 5.767, 5.986], [3.546, 2.546, 16.432], [0.748, 9.824, 9.906], [5.62, 6.753, 7.448], [9.351, 6.058, 8.512], [1.836, 5.705, 10.265], [9.014, 4.932, 9.623], [4.083, 9.208, 5.971], [4.385, 5.12, 9.973], [1.563, 6.278, 11.797], [9.804, 0.37, 7.205], [9.737, 7.38, 9.385], [4.896, 7.964, 5.246], [0.142, 5.61, 7.607], [4.504, 1.344, 7.97], [4.56, 5.508, 14.63], [0.38, 5.375, 12.457], [0.369, 1.413, 7.91], [4.37, 0.25, 5.547], [5.18, 4.015, 10.841], [9.456, 5.36, 5.251], [1.193, 7.852, 11.796], [3.315, 7.041, 8.552], [0.32, 9.0, 12.598], [3.609, 6.305, 15.719], [8.207, 6.273, 7.398], [3.06, 4.377, 6.306], [7.349, 2.369, 6.994], [6.609, 5.454, 16.474], [9.974, 5.244, 22.697], [6.478, 8.051, 22.753], [8.02, 7.967, 18.544], [1.228, 9.202, 22.322], [9.976, 10.494, 22.698], [8.225, 3.951, 22.326], [7.389, 9.898, 15.327], [1.226, 7.732, 20.931], [1.225, 5.208, 20.739], [2.975, 5.244, 22.693], [1.234, 1.764, 16.725], [7.848, 7.211, 16.716], [2.976, 1.368, 21.223], [6.367, 9.273, 18.286], [8.228, 9.201, 22.326], [6.473, 2.801, 22.754], [6.475, 1.365, 21.228], [1.226, 3.952, 22.321], [8.224, 2.48, 20.94], [6.66, 2.346, 19.167], [2.977, 6.618, 21.223], [8.477, 3.098, 18.766], [4.735, 10.457, 20.74], [6.4, 6.789, 19.051], [2.977, 8.054, 22.748], [4.732, 5.208, 20.741], [4.727, 3.952, 22.323], [1.369, 9.886, 17.981], [0.902, 2.632, 12.76], [1.073, 7.935, 18.323], [8.227, 7.731, 20.937], [3.162, 7.672, 15.079], [8.271, 1.176, 13.476], [8.225, 5.205, 20.743], [1.976, 3.757, 17.272], [8.852, 5.494, 13.767], [9.249, 8.634, 15.507], [4.729, 7.732, 20.935], [9.974, 1.366, 21.226], [2.909, 7.292, 18.961], [8.189, 4.623, 17.428], [7.222, 5.02, 14.69], [5.612, 3.805, 17.082], [8.226, 10.456, 20.743], [6.969, 0.384, 16.985], [6.476, 5.242, 22.7], [9.883, 7.258, 19.142], [4.808, 6.605, 16.877], [8.507, 1.803, 17.14], [1.225, 10.457, 20.739], [10.301, 0.612, 17.607], [9.979, 8.054, 22.749], [4.76, 7.959, 18.447], [4.73, 9.202, 22.324], [1.224, 2.481, 20.932], [3.068, 0.664, 17.237], [3.142, 4.105, 18.747], [5.112, 1.142, 17.515], [0.039, 4.029, 17.781], [6.478, 6.616, 21.227], [4.727, 2.482, 20.934], [9.976, 6.617, 21.225], [6.477, 10.492, 22.702], [2.978, 10.494, 22.692], [3.868, 9.251, 17.057], [2.974, 2.804, 22.747], [0.172, 7.703, 16.626], [4.682, 2.856, 18.705], [8.858, 9.621, 17.641], [9.977, 2.804, 22.751], [3.113, 1.451, 19.029], [3.669, 9.004, 15.482], [0.11, 3.87, 12.23], [6.822, 0.718, 14.319], [9.588, 4.488, 16.697], [9.919, 1.738, 19.19], [10.02, 0.142, 15.573], [8.207, 7.846, 12.366], [3.814, 10.255, 14.626], [9.852, 1.939, 14.55], [9.8, 4.264, 15.149], [6.772, 4.245, 10.735], [5.189, 2.45, 16.202], [0.232, 8.627, 14.135], [2.414, 5.377, 16.234], [8.498, 7.425, 13.981], [7.79, 0.274, 11.43], [9.31, 8.991, 11.939], [6.308, 1.678, 15.449]]}, "structure_after_r2SCAN": {"cell_angstrom": [10.5, 10.5, 28.0], "elements": "Si Si Si O O O O O Si O O O O O O O O O Si O Si O O O Si O O O O O Si O Si O O Si Si O Si Si Si O O O Si O O O Si O O Si O Si Si O O O O O O O O Si O O O Si Si O Si Si Hf O O Hf Hf O Hf O O O O O O Hf O Hf O Hf Hf O O Hf Hf O O O O Hf O O Hf O O O O Hf Hf Hf O Hf O O O O O Hf O O O O O Hf O Hf Hf O Hf O O O Hf O Hf O O O O O Hf O O O Be Be Be Be O O Be O Ce O O Be O O O Ce O O", "tags": "101000110010010110110100101010110101100011110110011011010001100101011000122122212221121222221212122211121121112211112121112121221111222221211121111111111111111111", "positions_angstrom": [[4.409, 5.738, 12.949], [5.356, 6.507, 5.866], [5.531, 1.595, 9.186], [4.18, 5.397, 5.705], [1.628, 4.806, 5.633], [1.114, 8.47, 7.8], [4.876, 2.57, 10.297], [6.016, 0.719, 12.994], [8.049, 5.33, 6.077], [6.78, 2.412, 8.53], [7.012, 8.733, 11.739], [6.089, 2.103, 6.014], [2.906, 4.525, 7.929], [3.356, 1.298, 12.455], [0.042, 10.028, 6.001], [9.107, 3.963, 12.222], [4.686, 4.286, 12.293], [6.75, 5.894, 5.272], [3.152, 5.545, 9.14], [5.364, 6.856, 12.282], [1.043, 8.726, 6.207], [5.325, 8.028, 9.874], [2.514, 9.02, 5.648], [9.442, 9.755, 8.334], [0.473, 1.002, 9.55], [4.476, 9.098, 7.552], [2.908, 6.213, 12.663], [7.927, 3.803, 6.586], [1.085, 0.067, 12.298], [8.487, 1.21, 6.783], [8.292, 4.854, 11.067], [1.675, 1.753, 10.36], [0.017, 8.71, 8.957], [8.295, 6.305, 11.791], [3.513, 2.834, 5.992], [1.811, 1.468, 11.98], [5.48, 8.271, 11.482], [0.571, 7.324, 5.547], [4.574, 1.642, 6.365], [4.758, 7.742, 8.386], [4.474, 0.238, 13.022], [9.535, 1.341, 10.23], [6.166, 0.324, 9.922], [4.432, 9.351, 12.121], [0.358, 5.767, 5.986], [4.232, 2.865, 16.108], [0.794, 9.878, 9.826], [5.62, 6.753, 7.448], [9.351, 6.058, 8.512], [1.98, 5.556, 10.258], [9.028, 4.928, 9.626], [4.083, 9.208, 5.971], [4.566, 5.14, 9.829], [1.67, 6.331, 11.664], [9.804, 0.37, 7.205], [9.724, 7.386, 9.367], [4.896, 7.964, 5.246], [0.142, 5.61, 7.607], [4.504, 1.344, 7.97], [4.614, 5.5, 14.537], [0.482, 5.478, 12.362], [0.369, 1.413, 7.91], [4.37, 0.25, 5.547], [5.245, 4.045, 10.803], [9.456, 5.36, 5.251], [1.308, 7.875, 11.369], [3.315, 7.041, 8.552], [0.507, 9.058, 12.218], [4.111, 6.524, 15.682], [8.207, 6.273, 7.398], [3.06, 4.377, 6.306], [7.349, 2.369, 6.994], [7.266, 5.73, 16.557], [10.759, 5.242, 22.31], [7.262, 8.049, 22.365], [8.825, 8.186, 18.298], [2.012, 9.2, 21.934], [10.761, 10.492, 22.311], [9.009, 3.949, 21.939], [7.793, 10.181, 15.178], [2.011, 7.73, 20.544], [2.009, 5.206, 20.352], [3.759, 5.242, 22.306], [1.99, 1.94, 16.52], [8.516, 7.449, 16.472], [3.761, 1.366, 20.836], [7.142, 9.494, 18.165], [9.012, 9.199, 21.939], [7.257, 2.799, 22.366], [7.26, 1.363, 20.841], [2.01, 3.95, 21.934], [9.008, 2.478, 20.552], [7.456, 2.144, 18.72], [3.761, 6.616, 20.836], [9.286, 3.173, 18.485], [5.519, 10.455, 20.353], [7.171, 6.902, 18.657], [3.761, 8.052, 22.361], [5.516, 5.206, 20.354], [5.511, 3.95, 21.936], [2.083, 9.86, 17.379], [0.953, 2.68, 12.705], [1.828, 7.841, 17.669], [9.011, 7.729, 20.55], [3.664, 7.88, 15.011], [8.501, 1.094, 13.1], [9.01, 5.203, 20.356], [2.639, 3.906, 17.046], [9.135, 5.799, 13.684], [9.686, 8.864, 15.185], [5.513, 7.73, 20.548], [10.758, 1.364, 20.839], [3.681, 7.464, 18.663], [8.876, 4.8, 17.327], [7.573, 5.274, 14.691], [6.315, 3.987, 16.955], [9.01, 10.454, 20.356], [7.638, 0.588, 16.932], [7.26, 5.24, 22.313], [10.699, 7.36, 18.722], [5.436, 6.796, 16.653], [9.251, 1.998, 16.771], [2.009, 10.455, 20.352], [11.077, 0.674, 17.14], [10.764, 8.052, 22.362], [5.484, 8.191, 18.257], [5.514, 9.2, 21.937], [2.008, 2.479, 20.545], [3.765, 0.841, 16.746], [3.784, 4.084, 18.545], [5.794, 1.373, 16.956], [0.675, 4.106, 17.522], [7.262, 6.614, 20.84], [5.511, 2.48, 20.546], [10.76, 6.615, 20.838], [7.261, 10.49, 22.315], [3.762, 10.492, 22.304], [4.695, 9.441, 16.85], [3.758, 2.802, 22.36], [0.628, 7.832, 16.162], [5.378, 2.91, 18.415], [9.504, 9.82, 17.296], [10.761, 2.802, 22.363], [3.934, 1.43, 18.65], [4.283, 9.16, 15.382], [0.218, 3.949, 12.242], [7.152, 0.848, 14.103], [10.201, 4.694, 16.502], [10.66, 1.717, 18.794], [10.529, 0.405, 15.143], [8.327, 7.959, 12.207], [4.098, 10.488, 14.619], [9.526, 2.239, 14.505], [10.183, 4.5, 14.958], [6.847, 4.221, 10.842], [5.932, 2.77, 15.898], [0.51, 8.554, 13.724], [2.849, 5.901, 16.514], [8.641, 7.704, 13.788], [7.915, 0.285, 11.179], [9.452, 9.038, 11.648], [7.172, 2.151, 15.058]]}, "run_times": ["melt and quench of 2 cells with the learned potential PET-MAD, 64 runs (162 atoms): 1,854 to 4,591 s each on 4 vCPUs (AMD EPYC, Intel Xeon).", "r²SCAN relaxation, 128 runs (162 atoms): 320 to 6,192 s each on 16 vCPUs (AMD EPYC, Intel Xeon).", "HSE06 single point, 4 runs (162 atoms): 455 to 1,738 s each on 16 vCPUs (AMD EPYC, Intel Xeon)."]}